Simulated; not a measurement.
{"formula": "RbHoSe2", "space_group": "R-3m", "property": "relaxed structure and formation energy", "method": {"name": "r²SCAN+rVV10", "program": "our DFT code", "known_error": "On compounds with a large volume per atom in our tests, it missed measured formation enthalpies by 0.06 eV per atom and volumes by 1.7% on average. Its competing phases and elements may have used one too. Put on one zero, their energies agreed within 0.13 meV per atom in nine of ten, but about one magnetic run in fifty ended in another state."}, "notes": ["A learned potential took the relaxation's first steps, and DFT finished it. No distortion of lower symmetry was looked for, except any that an order of spins or orbitals brings, so the crystal may be unstable against one.", "The hull is built from a list of measured and predicted phases of these elements, in the same method. Most of those were relaxed by a learned potential and then loosely by DFT, which in a few left the potential's cell as it was.", "Our list of phases has no other structure of this formula, so none was compared.", "Ho is calculated as trivalent, with its 4f electrons held in the core, so their moment and levels are left out. Its PAW file is pslibrary's, regenerated with an added f projector that was set by agreement with VASP.", "The gap in r²SCAN+rVV10 is usually too narrow, but the 4f levels that are left out, above all Pr's and Tb's, can really lie inside a wide gap, and make the real one narrower still."], "values": {"formation_energy_eV_per_atom": -2.033, "energy_above_hull_meV_per_atom": 0, "band_gap_eV": 2.25, "gap_is_direct": false, "least_direct_gap_eV": 3.05, "density_g_per_cm3": 5.71, "volume_Å3_per_atom": 29.68, "magnetic_order_without_4f_moments": "none", "dimensions_of_bonding": 3, "is_polar": false, "nearest_neighbours_Å": {"Ho–Se": 2.86, "Rb–Se": 3.4}, "neighbours": {"Rb": "6 Se at 3.40 Å [RbSe₆ octahedron, angles 76 to 104°]", "Ho": "6 Se at 2.86 Å [HoSe₆ octahedron, angles 87 to 93°]", "Se": "3 Ho at 2.86 Å and 3 Rb at 3.40 Å"}, "lowest_mixture_of_other_formulas": [{"formula": "Ho2Se3", "space_group": "Fddd", "share_of_atoms": 0.625, "formation_energy_eV_per_atom": -2.184, "structure_is_from": "the Materials Project"}, {"formula": "Rb2Se", "space_group": "Pnma", "share_of_atoms": 0.375, "formation_energy_eV_per_atom": -1.264, "structure_is_by_analogy": true}], "energy_above_that_mixture_meV_per_atom": -194}, "measured": ["Measured at an unlisted temperature: a = 4.187 Å and c = 23.652 Å (Deng et al., Inorganic Chemistry, 2002; COD 4318776). The relaxed volume is 0.8% smaller. In the measured cell, the relaxed fractional coordinates put every atom within 0.01 Å of its measured place.", "Measured: volume 29.92 Å³/atom (273 K, diffraction)."], "structure": {"cell": {"a": 4.168, "c": 23.672}, "sites": [["Rb", "3a", 0, 0, 0], ["Ho", "3b", 0, 0, 0.5], ["Se", "6c", 0, 0, 0.2321]], "relaxed_in": "r²SCAN+rVV10", "before_relaxation": {"source": "a measured one from the Crystallography Open Database", "space_group": "R-3m", "cell": {"a": 4.187, "c": 23.652}, "sites": [["Rb", "3a", 0, 0, 0], ["Ho", "3b", 0, 0, 0.5], ["Se", "6c", 0, 0, 0.2324]]}}, "notes_on_the_results": {"notes": ["The formation energy is relative to bcc Rb, hcp Ho (with weak ferromagnetic 5d moments in r²SCAN+rVV10; another order or stacking of that metal may lie slightly lower) and trigonal Se.", "The Rb₂Se in the mixture lies 3 meV per atom below a measured form, which is in space group Fm-3m (COD 1535077).", "The relaxed crystal is itself among the listed phases, one from the Materials Project, and the Materials Project or the COD lists a sample in its space group.", "Formation energies here have false steps from one lanthanide to the next. The energy above the hull mostly cancels these steps. These calculations overstate the lanthanides' contraction. In our r²SCAN tests against measured cells, insulators' volumes were typically 2% too large with Pr or Nd and 1 to 2% too small with Dy to Tm, against 0.5% too large with Y, La or Lu.", "No moments survive from a start with parallel spins.", "The band gap is indirect, from Γ to the zone-boundary point k = (0, 0.5, 1). The least direct gap lies at the zone-boundary point k = (0, 0.5, 1). Here k is in the reciprocal axes of the conventional cell."]}, "run_times": {"relaxation_and_ground_state": ["Our DFT code, r²SCAN+rVV10 single point, 2 runs (4 atoms): 7 s (100 k-points, spin-polarised) and 8 s (392 k-points) on 4 vCPUs (AMD EPYC).", "Our DFT code, r²SCAN+rVV10 relaxation (4 atoms, 100 k-points, 4 steps): 8 s on 4 vCPUs (AMD EPYC).", "Our DFT code, r²SCAN+rVV10 single point with band energies, 2 runs (4 atoms, 100 k-points): 6 s (bands at 19 k-points) and 8 s (bands at 68 k-points) on 4 vCPUs (AMD EPYC).", "Together these used 2.5 vCPU-minutes."]}}